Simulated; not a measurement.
{"formula": "Tl2Cu2SnS4", "space_group": "Ibam", "property": "an insulator's quasiparticle gap, as photoemission measures it", "method": {"name": "G₀W₀, starting from the crystal as relaxed in r²SCAN", "program": "dft", "settings": {"start": "PBE"}, "as_run": ["G₀W₀ from PBE, by the DFT code, on the structure that r²SCAN relaxed in the DFT code, with the screening's full dependence on frequency and without spin–orbit coupling or phonons."], "by_quantity": ["band gap, least direct gap: G₀W₀ from PBE"], "in_general": "One step of many-body perturbation theory corrects a starting functional's band edges for screened exchange and correlation. Excitons, phonons and spin–orbit coupling, which usually lower absorption edges, are left out. Started from r²SCAN it averaged 0.1 eV above 24 simple solids' measured gaps, and started from HSE06 0.3, scattering by 0.2. Those tests extrapolated the basis, where this calculation takes the DFT code's correction for it, and their errors needn't hold where compact d or f levels form a band edge. The DFT code calculates the quasiparticle levels. Our own scripts extrapolate them in k-points, apply the DFT code's correction for the incomplete basis, interpolate the corrections onto the crystal's denser bands, and for heavy atoms may estimate spin–orbit coupling from its effect in r²SCAN.", "caveats": ["One step of GW depends on its start. From PBE it usually leaves gaps too narrow, most with shallow filled d levels, or where it more than doubles PBE's gap."]}, "notes": ["G₀W₀ from PBE, by the DFT code, on the structure that r²SCAN relaxed in the DFT code, with the screening's full dependence on frequency and without spin–orbit coupling or phonons."], "caution": "Some of these results are doubtful; see the notes after them.", "values": {"band_gap_by_G₀W₀_from_PBE_in_eV": 1.12, "least_direct_gap_by_G₀W₀_from_PBE_in_eV": 1.56, "excess_of_the_least_direct_gap_over_the_band_gap_by_G₀W₀_from_PBE_in_eV": 0.43}, "structure": {"cell": {"a": 5.29, "b": 11.503, "c": 13.614}, "sites": [["Tl", "8j", 0.2364, 0.3789, 0], ["Cu", "8g", 0, 0.2748, 0.25], ["Sn", "4a", 0, 0, 0.25], ["S", "16k", 0.2328, 0.1308, 0.1448]], "relaxed_in": "r²SCAN", "starting_structure": "a measured one from the Crystallography Open Database"}, "notes_on_the_results": {"notes": ["Band gap by G₀W₀: 1.12 eV, indirect, from a point near k = (0.35, 0, 0) to Γ. The least direct gap is 1.56 eV, at Γ. Here k is in the reciprocal axes of the conventional cell.", "In PBE, G₀W₀'s two edge states lie 0.24 eV apart. With bare exact exchange in place of PBE's exchange and correlation they would lie 7.6 eV apart, so screening takes back 6.5 eV. The quasiparticles' weights Z are 0.69 at the top and 0.76 at the bottom.", "Convergence: 20 k-points, with the screening and the empty bands cut off at 100 eV, give an unconverged 0.66 eV between the final edge states. Extrapolating the mesh, from 9 and 20 points, changes that by +0.04 eV. The DFT code's own correction for the incomplete basis, taken from two further runs on that finer mesh, one without it and one with it and with the program's own choice of bands and screening cutoff, changes those states' separation by +0.42 eV. An edge lies between the mesh's points, where the correction is interpolated. The numerical error is about ±0.25 eV, mostly from the basis. That error's share from the basis isn't measured for this crystal, but is taken as 40% of the correction, and at least 0.25 eV.", "So narrow a gap in PBE screens too strongly, and one step of GW from it is unreliable. The compact d levels of Cu converge very slowly with the basis in GW, so where they form a band edge, the gap rests on the DFT code's correction for that basis, and may be off by a few tenths of an eV. Spin–orbit coupling narrows r²SCAN's gap by 0.11 eV."], "on_the_method": {"caveats": ["So narrow a gap in PBE screens too strongly, and one step of GW from it is unreliable. The compact d levels of Cu converge very slowly with the basis in GW, so where they form a band edge, the gap rests on the DFT code's correction for that basis, and may be off by a few tenths of an eV.", "An edge lies between the mesh's points, where the correction is interpolated. The numerical error is about ±0.25 eV, mostly from the basis. That error's share from the basis isn't measured for this crystal, but is taken as 40% of the correction, and at least 0.25 eV."], "uncertainty_of_the_calculation": {"band gap": "0.25 eV"}}}, "run_times": {"this_calculation": ["G₀W₀@PBE quasiparticle energies with their ground state (18 atoms, 9 k-points, 1,042 bands, 100 eV screening cutoff): 10 min on 4 vCPUs (Intel Xeon).", "G₀W₀@PBE quasiparticle energies with their ground state (18 atoms, 20 k-points, 1,042 bands, 100 eV screening cutoff): 15 min on 16 vCPUs (Intel Xeon).", "G₀W₀@PBE quasiparticle energies without the basis correction, with their ground state (18 atoms, 20 k-points, 1,042 bands, 100 eV screening cutoff): 49 s on 16 vCPUs (Intel Xeon).", "G₀W₀@PBE quasiparticle energies with the basis correction, with their ground state (18 atoms, 20 k-points, 622 bands, 100 eV screening cutoff): 59 s on 16 vCPUs (Intel Xeon).", "r²SCAN single point with band energies, 2 runs (18 atoms, 72 k-points): 20 s (bands at 1 k-point) and 21 s (bands at 3 k-points) on 4 vCPUs (Intel Xeon).", "r²SCAN+SOC single point with band energies (18 atoms, 45 k-points, with a search for the band edges over many further k-points): 19 s on 16 vCPUs (AMD EPYC).", "Together these used 5.2 vCPU-hours."]}}